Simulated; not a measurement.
{"step": "AlCl3I* → AlCl2I* + Cl*", "face": "η₂-CuAl(001)", "about": "Part of a network of reactions for the thermal atomic layer deposition of CuAl on itself. The slab was cut from the crystal at rev-vdW-DF2's lattice (a = 12.064, b = 4.085, c = 6.914 Å), and is 11.3 Å thick, with its lowest 70% of atoms held and Al and Cu outermost. That cell is monoclinic, with β = 124.9°. In rev-vdW-DF2 it had the lowest surface energy of 43 endings of 6 low-index faces that aren't polar, each in its smallest cell, at chemical potentials midway between those of the film's equilibria with its two neighbouring solids. In rev-vdW-DF2's tests of this slab with Cl, CO and an adatom, a finer k-mesh than the energies' moved an energy of adsorption by up to 0.02 eV (1.6%), a wider cell (where the site was the same) by 0.01 eV (1.1%), and more held layers by 0.05 eV (3.6%), where the percentages are of those energies' mean size. The film is taken to be this form of the crystal, though it may grow in another, or be amorphous.", "method": "Plane-wave PAW DFT in our DFT code. rev-vdW-DF2 made the structures and vibrations, from starts that learned potentials proposed, and r²SCAN+rVV10, optB88-vdW and RPBE are single points on those structures. optB88-vdW is close kin to rev-vdW-DF2, so their agreement shows little, and RPBE has no dispersion, so it binds large fragments too weakly. A star marks what is adsorbed. Each fragment is alone in its cell on a clean face, where a film that grows is crowded and rough. Energies are electronic, with no zero-point energy unless they say so. The slab is Al60Cu55, with its lowest 80 atoms held, in a cell of 1.23 nm² by 27.5 Å, with a dipole correction. Its k-mesh is 2×2 shifted for structures and 3×3 shifted for energies, which are extrapolated from a Gaussian smearing of 0.2 eV. Each energy had a search for lower electronic states. rev-vdW-DF2's also tested for a magnet, and the other methods have spin only where it found one. Wavenumbers are with the slab held still, so by the reduced mass the stretch of a bond to one of its atoms is too low, by up to about half where that atom is much the lighter. Reactants and products are each at their lowest found, and apart, from runs that aren't among those timed here. Atoms count as bonded within 1.22 times the sum of their covalent radii plus 0.1 Å, and hollows of different stacking aren't told apart.", "search": "The learned potential PET-MAD began 18 scans and 40 guesses with the bonds half made, and refined the lowest, which it also tried at 24 other places. Another learned potential climbed from 32 copies of the lowest tops. DFT tried 2 of the lowest paths, and a lower one may exist. Moves between sites and conformers are taken to be faster than the step. One calculator jumped between all these structures, which is the likely cause of any warning on its trajectory's energy.", "known_errors": ["Against 15 barriers of small molecules on Ru, Rh, Ir and NiAl, derived from measurements (three are those of functionals that match molecular beams, one of them RPBE), the mean absolute error was 0.41 eV (46% of the mean size) in rev-vdW-DF2, 0.50 (55%) in r²SCAN+rVV10, 0.35 (39%) in optB88-vdW and 0.16 (18%) in RPBE. On average rev-vdW-DF2 put the 7 from the gas 0.56 eV (77%) too low, the 5 splittings on the surface 0.29 eV (31%) too low and the 3 recombinations 0.28 eV (22%) too high. In rev-vdW-DF2, 29 differences between them of over 0.2 eV (0.87 on average) were 58% off, and 86% had the right sign. So rev-vdW-DF2 missed our pass mark (0.2 eV and 25%, with differences under 50% off and 85% right in sign). RPBE met it. Trends between faces are barely tested. No measured case had a halogen, a precursor or a large ligand, or was on Mo or a silicide.", "In all 26 whole reactions that were checked against tabulated enthalpies (of metal halides, carbonyls and RuO₄), all four methods put the way from the gaseous precursor to the film too far uphill, by a mean 1.6 to 1.9 eV a molecule (47% to 57% of the mean size). Their spread doesn't show this error, and how it's shared among the steps is unknown.", "A random 162 steps were searched again on PET-MAD alone, about three times as hard and from another seed. In rev-vdW-DF2 its top was over 0.1 eV lower (about 14% of a typical barrier) in 24, and that much higher in 11. Only 10 of the lower ones were converged saddles that lead to the products, and those were at most 0.5 eV lower.", "As a test of the program alone, VASP made r²SCAN+rVV10 single points on the same structures for 1099 steps of smaller fragments without spin. Its barriers differed from our DFT code's by a mean 0.004 eV (0.6% of their mean size), and by at most 0.03."], "outcome": "The top is a saddle that was converged on DFT's forces, with a negative curvature along its mode. DFT relaxations from its two sides gave the structures before and after it. Those could stop at 0.05 eV/Å, so either may be a shelf and no true minimum.", "top_above_the_reactants_eV": {"rev-vdW-DF2": 0.0, "r²SCAN+rVV10": 0.01, "optB88-vdW": -0.01, "RPBE": -0.01, "range": "0.02 eV, of values near zero (0.02 eV without RPBE)"}, "reaction_energy_eV": {"rev-vdW-DF2": -0.2, "r²SCAN+rVV10": -0.21, "optB88-vdW": -0.24, "RPBE": -0.45, "range": "0.25 eV, 91% of their mean size (0.04 eV without RPBE)", "signs": "agree"}, "rates": {"about": "By transition-state theory, at kT/h over the highest in free energy of the top and the two sides, with no tunnelling, diffusion or count of equivalent paths. Where two fragments meet, a constant is per site, and is to be multiplied by both coverages. The adsorbate's atoms vibrate harmonically on a rigid slab, with imaginary modes and those under 50 cm⁻¹ raised to that, which understates the entropy of what is loosely bound.", "°C": [200, 300, 400], "forward": {"rev-vdW-DF2_zero_point_change_to_the_top_eV": 0.0, "rev-vdW-DF2_prefactor_over_the_top_at_300_°C_per_s": "2.5e+12", "log10_rate_constant_per_s": {"rev-vdW-DF2": [12.4, 12.4, 12.4], "r²SCAN+rVV10": [12.3, 12.3, 12.3], "optB88-vdW": [12.5, 12.5, 12.5], "RPBE": [12.5, 12.5, 12.5], "range": [0.2, 0.2, 0.2], "range_without_RPBE": [0.2, 0.2, 0.2]}}, "backward": {"rev-vdW-DF2_zero_point_change_to_the_top_eV": -0.01, "rev-vdW-DF2_prefactor_over_the_top_at_300_°C_per_s": "1.3e+12", "log10_rate_constant_per_s": {"rev-vdW-DF2": [10.0, 10.4, 10.7], "r²SCAN+rVV10": [9.8, 10.2, 10.5], "optB88-vdW": [9.7, 10.1, 10.4], "RPBE": [7.5, 8.4, 8.9], "range": [2.5, 2.0, 1.8], "range_without_RPBE": [0.3, 0.3, 0.3]}}}, "in_rev-vdW-DF2": {"apart": {"AlCl3I*": "Al to 4 Al and 1 Cu; Cl to 1 Al (×3); I to 1 Al", "AlCl2I*": "Al to 2 Al and 1 Cu; Cl to 1 Al (×2)", "Cl*": "Cl to 1 Al"}, "along_the_path": {"before": {"eV_against_the_top_on_the_structures_mesh": 0.0, "parting_Al1–Cl4_Å": 2.54, "bonded": "Al to 4 Al and 1 Cu; Cl to 1 Al (×3); I to 1 Al"}, "top": {"eV_against_the_top_on_the_structures_mesh": 0.0, "parting_Al1–Cl4_Å": 2.88, "bonded": "Al to 3 Al and 1 Cu; Cl to 1 Al (×3); I to 1 Al"}, "after": {"eV_against_the_top_on_the_structures_mesh": -0.03, "parting_Al1–Cl4_Å": 3.57, "bonded": "Al to 3 Al and 1 Cu; Cl to 1 Al (×3); I to 1 Al"}}, "at_the_top": {"bonds_to_the_slab_Å": {"Al1–Cu(s)": [2.31], "Al1–Al(s)": [3.05, 3.08, 3.14], "Cl2–Al(s)": [2.37], "Cl3–Al(s)": [2.54], "Cl4–Al(s)": [2.23], "I5–Al(s)": [2.87]}, "own_bonds_Å": {"Al1–Cl2": 2.39, "Al1–Cl3": 2.29, "Al1–I5": 2.71}, "bader_charge_e": -1.25, "bader_charges_e": {"Al1": 1.98, "Cl2": -0.87, "Cl3": -0.84, "Cl4": -0.84, "I5": -0.68}, "work_function_eV": {"clean": 4.09, "with_it": 4.58}, "d_band_centre_of_the_bonded_atoms_when_clean_eV": -3.45, "largest_move_of_a_slab_atom_Å": 0.29, "wavenumbers_cm-1": "35i 34 45 66 69 96 106 119 141 162 175 251 273 319 363", "structure_Å": "Al1 0.00 0.00 2.04; Cl2 0.53 -2.31 2.37; Cl3 -2.19 -0.35 2.60; Cl4 -0.62 2.79 2.38; I5 2.40 0.81 3.00; Al(s) -2.38 -0.02 0.09; Al(s) 1.02 -2.08 0.07; Cu(s) 0.06 0.20 -0.26; Al(s) 2.49 0.40 0.16; Al(s) -0.93 2.46 0.20"}}, "run_times": ["a search for a fragment's poses with the learned potential PET-MAD (120 atoms): 789 s on 16 vCPUs (AMD EPYC).", "a search for a step's saddles with the learned potential PET-MAD (120 atoms): 1,353 s on 16 vCPUs (AMD EPYC).", "rev-vdW-DF2 search for a saddle and its ends in our DFT code, with the learned potential PET-MAD choosing the steps (120 atoms): 1,471 s on 16 vCPUs (Intel Xeon).", "rev-vdW-DF2 relaxation of a slab in our DFT code (115 atoms): 109 s on 16 vCPUs (Intel Xeon).", "rev-vdW-DF2 single point on a slab in our DFT code, with a search for lower electronic states, 3 runs (115 to 120 atoms): 61 to 696 s each on 16 vCPUs (Intel Xeon).", "r²SCAN+rVV10 single point on a slab in our DFT code, with a search for lower electronic states, 2 runs (115 to 120 atoms): 171 to 226 s each on 16 vCPUs (AMD EPYC).", "optB88-vdW single point on a slab in our DFT code, with a search for lower electronic states, 2 runs (115 to 120 atoms): 115 to 266 s each on 16 vCPUs (Intel Xeon).", "RPBE single point on a slab in our DFT code, with a search for lower electronic states, 2 runs (115 to 120 atoms): 43 to 76 s each on 16 vCPUs (AMD EPYC).", "searches for saddles and their ends with a learned potential, and not DFT (120 atoms): 20 s on one shared H100.", "rev-vdW-DF2 force constants of an adsorbate by finite differences in our DFT code (120 atoms): 674 s on 16 vCPUs (AMD EPYC)."]}